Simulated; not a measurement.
{"material": "amorphous SiO₂/largely crystalline HfO₂ with an oxide layer of Pm", "family": "dipole layers between amorphous silica and largely crystalline hafnia", "design": {"dopant": "Pm", "codopant": null, "share": 50}, "added_cations_1e14_per_cm2": {"Pm": 7.26}, "method": "Learned potentials made this structure. NEP89 quenched the two films, and PET-MAD relaxed them, and then, with every mass set to 25 u, melted the middle of the stack at 5000 K, held it at 3200 K for 4.5 ps, cooled it to 1400 K in 9 ps and then to 100 K, and relaxed it. r²SCAN in our DFT code at 500 eV (PAW, Γ point, dipole correction) then relaxed it for up to 12 steps, towards 0.12 eV/Å. Atoms tagged 0 stayed where the potentials put them, and those tagged 2 moved as one body. The undoped stacks' and crystalline oxides' values were calculated beforehand in our DFT code, with the same PAW files. A threshold shift is the vacuum step of a blank, which is the same stack with a layer of HfO₂, less this stack's. The learned potential is poor for open 4f shells, so it melted La in place of Pm, and only the DFT relaxation tells the two apart. There Pm is trivalent, with its 4f electrons held in the core, so their levels are left out of the gap.", "check_against_measurements": "This method missed its check: for six elements, differences between mean shifts were 0.32 V off, where 0.25 was allowed and predicting no change gives 0.44. That supports a large change's direction, and not its size. The other quantities are unchecked. No measured shift was compared for Pm.", "limits": "There is no silicon channel, gate metal or fixed charge, and the layer was put at the interface by hand. The potentials have no explicit long-range electrostatics. PET-MAD's energies favour large dipoles more than r²SCAN's do, so it probably exaggerates differences between layers. The slab's free faces can set its gap. The melt's height is fixed by an assumed volume for each oxide, which the added thickness mostly repeats.", "note": "This is one small glass. Its step scatters from glass to glass by 0.6 to 1.2 V, depending on the layer, so only the mean of many is a prediction. A state's shares are as our DFT code divides it among the atoms, and another division would give other shares.", "caution": "Some of these results are doubtful; see the notes after them.", "zero_of_the_shifts": "The blank only adds HfO₂ to HfO₂, which should shift nothing, yet its vacuum step lies 0.26 ± 0.05 V from that of the stack with no layer, for an unknown cause. So the zero of these shifts is unsure by about that much, and those from the blank were mostly more negative than the measured ones.", "threshold_shift_of_all_cells_V": {"mean": -0.532, "standard_error": 0.08, "cells": 127, "mean_from_the_stack_with_no_layer": -0.267}, "r2SCAN": {"vacuum_step_hafnia_less_silica_eV": 1.58, "slab_gap_eV": 1.511, "highest_filled_state_shares": {"Si": 0.0, "O": 0.95, "Hf": 0.04, "Pm": 0.0}, "lowest_empty_state_shares": {"Si": 0.47, "O": 0.52, "Hf": 0.0, "Pm": 0.0}, "threshold_shift_V": -2.985, "largest_force_left_eV_per_angstrom": 0.094, "dopants": {"Pm": {"effective_coordination_number": 5.68, "oxygen_bond_angstrom": 2.379, "share_of_its_oxygens_on_Si": 0.48, "share_of_its_oxygens_on_Hf": 0.52}}, "Si_O_Si_bridges": 41, "oxygens_on_one_Si": 13, "O_O_bonds": 0}, "structure_from_the_learned_potentials": {"cell_angstrom": [10.5, 10.5, 29.0], "elements": "Si O Si O O Si Si O Si O O O O Si O Si O O O O Si O Si O O Si Si Si O O O O Si O O Si O O O Si O O O Si O Si O O O O O O O Si Si O O O O O O O Si Si Si O Si O O Si O O O Hf O O O Hf Hf O Hf O O O O O O O O O O Hf O O O Hf O O O Hf O O O O O Hf O O O Hf O Hf O Hf Hf O Hf O O O O O Hf Hf O Hf Hf O O O Hf O Hf Hf O O Hf O O O Hf O Hf Hf Pm O O O O O O O O Pm Pm O Pm O Pm O Pm Pm O Pm", "tags": "00001100011011111111101000011110101011010100110101001100111000000000110012211121221212212221111111212211222122122122121112221111221221122122211111111111111111111111", "positions_angstrom": [[4.75, 7.036, 8.48], [2.42, 5.132, 5.734], [0.911, 1.338, 5.999], [9.968, 1.146, 5.23], [8.092, 1.015, 12.02], [7.184, 5.537, 9.165], [4.015, 5.354, 6.112], [6.361, 6.863, 8.69], [9.177, 10.267, 5.663], [6.41, 7.605, 13.139], [2.383, 0.028, 10.469], [8.077, 5.046, 7.833], [6.945, 5.14, 13.563], [3.771, 0.808, 10.72], [5.864, 4.799, 9.926], [5.706, 6.135, 13.379], [3.289, 1.883, 14.174], [2.435, 0.258, 16.459], [4.536, 0.803, 9.294], [0.625, 8.817, 9.801], [1.69, 4.705, 9.274], [4.184, 5.686, 7.721], [1.438, 9.429, 11.215], [8.884, 2.545, 7.945], [4.571, 6.675, 5.324], [6.017, 2.934, 6.087], [1.333, 4.062, 6.328], [8.309, 1.568, 10.556], [2.125, 8.161, 11.848], [4.619, 5.632, 12.161], [10.01, 1.177, 14.243], [9.097, 10.41, 7.303], [9.397, 4.559, 10.937], [2.568, 8.235, 5.343], [4.483, 0.171, 12.083], [8.727, 3.839, 6.972], [0.428, 10.19, 12.193], [7.033, 1.241, 9.586], [7.56, 3.459, 5.882], [2.263, 9.325, 15.694], [10.188, 4.301, 6.334], [8.555, 3.17, 10.721], [1.618, 2.688, 5.493], [0.97, 7.788, 8.696], [1.444, 6.327, 8.889], [10.288, 10.166, 13.725], [4.386, 8.223, 7.42], [3.684, 2.282, 11.457], [6.209, 0.022, 7.339], [9.593, 0.89, 9.764], [0.701, 8.116, 7.161], [10.209, 9.089, 5.143], [0.327, 4.39, 10.081], [4.267, 1.719, 12.929], [6.171, 10.5, 5.709], [0.667, 1.459, 7.599], [8.4, 5.705, 10.242], [5.78, 2.007, 13.401], [4.154, 6.951, 9.963], [5.818, 1.536, 5.248], [7.659, 10.104, 5.133], [1.819, 3.884, 7.849], [4.148, 8.184, 5.797], [5.887, 1.155, 8.448], [1.2, 8.951, 5.857], [4.926, 4.071, 5.694], [9.696, 1.158, 8.189], [5.078, 9.391, 5.208], [9.58, 4.84, 12.482], [4.454, 5.412, 10.566], [1.77, 10.483, 5.869], [5.759, 2.565, 7.658], [4.004, 2.348, 18.0], [4.39, 2.33, 23.443], [0.389, 9.334, 21.854], [6.739, 4.027, 20.122], [6.726, 9.291, 18.138], [5.463, 5.812, 19.695], [7.056, 7.58, 22.34], [1.565, 9.35, 18.501], [4.392, 5.829, 23.442], [3.246, 0.581, 23.864], [9.497, 0.549, 20.103], [5.689, 7.578, 23.812], [4.273, 4.056, 19.879], [0.392, 5.832, 21.854], [5.64, 9.332, 21.856], [1.504, 2.277, 18.174], [0.437, 4.08, 23.809], [8.166, 2.33, 22.051], [8.168, 5.83, 22.049], [0.073, 5.79, 19.763], [6.819, 7.616, 20.151], [9.535, 6.076, 17.738], [4.299, 0.564, 19.893], [2.769, 0.541, 18.566], [2.127, 4.26, 16.375], [1.547, 0.681, 20.216], [8.496, 4.08, 23.862], [0.566, 5.562, 16.396], [5.637, 2.331, 21.856], [3.248, 7.581, 23.864], [1.571, 4.058, 20.147], [1.513, 7.524, 20.232], [0.386, 2.329, 21.852], [9.641, 2.329, 23.439], [3.245, 4.081, 23.867], [6.726, 6.003, 18.138], [5.687, 4.079, 23.812], [9.644, 9.329, 23.442], [9.354, 1.941, 17.988], [9.641, 5.829, 23.439], [0.44, 0.581, 23.811], [5.446, 2.351, 19.71], [1.805, 4.08, 22.338], [2.918, 9.331, 22.052], [2.771, 7.595, 18.583], [5.64, 5.83, 21.855], [3.973, 5.884, 18.152], [9.47, 7.496, 19.887], [9.562, 4.066, 19.634], [8.498, 0.582, 23.867], [4.392, 9.33, 23.441], [7.055, 0.58, 22.341], [3.528, 9.004, 14.716], [0.07, 9.272, 19.787], [8.086, 7.581, 18.268], [4.083, 9.229, 18.059], [2.915, 2.331, 22.054], [2.919, 5.829, 22.052], [5.427, 9.276, 19.737], [5.688, 0.582, 23.814], [1.804, 0.58, 22.337], [2.821, 4.11, 18.459], [4.684, 6.344, 14.615], [8.167, 9.331, 22.058], [1.806, 7.58, 22.338], [6.814, 0.525, 20.23], [8.498, 7.577, 23.866], [0.439, 7.582, 23.81], [7.054, 4.08, 22.338], [9.262, 9.351, 18.161], [8.094, 0.476, 18.62], [0.104, 2.299, 19.686], [8.696, 6.865, 14.142], [8.994, 9.191, 13.655], [2.175, 7.854, 16.468], [0.94, 9.479, 14.701], [0.491, 6.489, 14.663], [7.737, 7.521, 16.132], [6.143, 10.233, 15.252], [7.12, 3.076, 15.663], [1.478, 5.851, 18.29], [8.156, 3.054, 13.729], [5.314, 1.771, 15.951], [3.05, 4.64, 10.156], [5.474, 8.195, 16.15], [4.27, 7.585, 20.002], [1.139, 2.221, 15.72], [9.917, 4.046, 15.811], [8.073, 3.967, 17.657], [6.69, 9.976, 13.116], [6.632, 1.938, 18.094], [2.578, 7.047, 13.774]]}, "structure_after_r2SCAN": {"cell_angstrom": [10.5, 10.5, 29.0], "elements": "Si O Si O O Si Si O Si O O O O Si O Si O O O O Si O Si O O Si Si Si O O O O Si O O Si O O O Si O O O Si O Si O O O O O O O Si Si O O O O O O O Si Si Si O Si O O Si O O O Hf O O O Hf Hf O Hf O O O O O O O O O O Hf O O O Hf O O O Hf O O O O O Hf O O O Hf O Hf O Hf Hf O Hf O O O O O Hf Hf O Hf Hf O O O Hf O Hf Hf O O Hf O O O Hf O Hf Hf Pm O O O O O O O O Pm Pm O Pm O Pm O Pm Pm O Pm", "tags": "00001100011011111111101000011110101011010100110101001100111000000000110012211121221212212221111111212211222122122122121112221111221221122122211111111111111111111111", "positions_angstrom": [[4.75, 7.036, 8.48], [2.42, 5.132, 5.734], [0.911, 1.338, 5.999], [9.968, 1.146, 5.23], [8.096, 0.979, 12.012], [7.172, 5.523, 9.164], [4.015, 5.354, 6.112], [6.361, 6.863, 8.69], [9.177, 10.267, 5.663], [6.393, 7.473, 13.037], [2.519, -0.448, 10.368], [8.077, 5.046, 7.833], [7.036, 4.997, 13.361], [3.777, 0.527, 10.619], [5.845, 4.76, 9.856], [5.768, 5.969, 13.297], [3.279, 1.539, 14.051], [2.491, -0.173, 16.126], [4.509, 0.715, 9.185], [0.498, 8.726, 9.821], [1.674, 4.717, 9.264], [4.184, 5.686, 7.721], [1.466, 9.111, 11.216], [8.884, 2.545, 7.945], [4.571, 6.675, 5.324], [6.017, 2.934, 6.087], [1.333, 4.062, 6.328], [8.291, 1.537, 10.556], [1.963, 7.734, 11.786], [4.611, 5.504, 12.112], [9.957, 0.882, 14.127], [9.097, 10.41, 7.303], [9.364, 4.511, 10.898], [2.568, 8.235, 5.343], [4.608, -0.069, 11.915], [8.727, 3.839, 6.972], [0.556, 10.039, 12.132], [7.009, 1.206, 9.59], [7.56, 3.459, 5.882], [2.261, 8.924, 15.355], [10.188, 4.301, 6.334], [8.517, 3.143, 10.623], [1.618, 2.688, 5.493], [0.97, 7.788, 8.696], [1.502, 6.332, 8.827], [10.254, 9.899, 13.575], [4.386, 8.223, 7.42], [3.546, 1.967, 11.376], [6.209, 0.022, 7.339], [9.574, 0.872, 9.752], [0.701, 8.116, 7.161], [10.209, 9.089, 5.143], [0.283, 4.405, 10.011], [4.264, 1.447, 12.808], [6.171, 10.5, 5.709], [0.667, 1.459, 7.599], [8.374, 5.694, 10.247], [5.761, 1.795, 13.252], [4.16, 6.915, 9.957], [5.818, 1.536, 5.248], [7.659, 10.104, 5.133], [1.819, 3.884, 7.849], [4.148, 8.184, 5.797], [5.887, 1.155, 8.448], [1.2, 8.951, 5.857], [4.926, 4.071, 5.694], [9.696, 1.158, 8.189], [5.078, 9.391, 5.208], [9.583, 4.709, 12.439], [4.44, 5.36, 10.525], [1.77, 10.483, 5.869], [5.759, 2.565, 7.658], [3.982, 1.83, 17.626], [4.381, 1.752, 23.056], [0.381, 8.756, 21.467], [6.742, 3.439, 19.699], [6.706, 8.736, 17.768], [5.426, 5.261, 19.316], [7.047, 7.002, 21.953], [1.558, 8.8, 18.089], [4.383, 5.251, 23.054], [3.238, 0.003, 23.477], [9.479, -0.019, 19.725], [5.68, 7.0, 23.425], [4.253, 3.497, 19.519], [0.383, 5.254, 21.467], [5.631, 8.754, 21.469], [1.478, 1.742, 17.795], [0.428, 3.502, 23.422], [8.157, 1.752, 21.664], [8.159, 5.252, 21.662], [0.068, 5.247, 19.4], [6.799, 7.061, 19.766], [9.443, 5.457, 17.37], [4.281, 0.012, 19.523], [2.761, 0.003, 18.212], [2.089, 3.755, 15.978], [1.52, 0.112, 19.822], [8.487, 3.502, 23.475], [0.458, 4.973, 16.041], [5.628, 1.753, 21.468], [3.239, 7.003, 23.476], [1.565, 3.516, 19.759], [1.508, 6.962, 19.83], [0.378, 1.751, 21.464], [9.632, 1.751, 23.052], [3.236, 3.503, 23.48], [6.712, 5.426, 17.791], [5.678, 3.501, 23.425], [9.635, 8.751, 23.055], [9.312, 1.432, 17.658], [9.632, 5.251, 23.052], [0.431, 0.003, 23.424], [5.423, 1.791, 19.344], [1.796, 3.502, 21.951], [2.909, 8.753, 21.665], [2.77, 7.043, 18.186], [5.631, 5.252, 21.468], [3.938, 5.313, 17.793], [9.458, 6.938, 19.5], [9.563, 3.517, 19.322], [8.489, 0.004, 23.48], [4.383, 8.752, 23.054], [7.046, 0.002, 21.954], [3.452, 8.662, 14.273], [0.065, 8.715, 19.396], [8.045, 7.016, 17.918], [4.092, 8.689, 17.672], [2.906, 1.753, 21.666], [2.91, 5.251, 21.665], [5.417, 8.727, 19.371], [5.679, 0.004, 23.426], [1.795, 0.002, 21.95], [2.801, 3.577, 18.106], [4.748, 6.082, 14.539], [8.158, 8.753, 21.671], [1.798, 7.002, 21.951], [6.801, -0.043, 19.837], [8.489, 6.999, 23.479], [0.43, 7.004, 23.423], [7.045, 3.502, 21.951], [9.247, 8.792, 17.787], [8.092, -0.075, 18.237], [0.077, 1.738, 19.323], [8.727, 6.686, 13.898], [8.954, 8.953, 13.34], [2.288, 7.408, 16.037], [0.812, 9.119, 14.569], [0.45, 6.104, 14.448], [7.699, 7.119, 15.802], [6.136, 10.006, 15.023], [7.054, 2.885, 15.487], [1.433, 5.331, 17.876], [8.27, 2.895, 13.718], [5.342, 1.524, 15.703], [3.035, 4.595, 10.134], [5.5, 7.988, 15.822], [4.247, 7.037, 19.609], [1.207, 1.729, 15.454], [9.878, 3.458, 15.395], [8.014, 3.437, 17.514], [6.74, 9.811, 12.964], [6.603, 1.388, 17.716], [2.612, 6.613, 13.707]]}, "notes_on_the_results": {"known_limit": "Where our DFT code holds a lanthanide's 4f shell in the core, it uses pslibrary's PAW files with an added f projector. That projector was set by agreement with VASP, so a repeat in VASP isn't wholly independent. "}, "run_times": ["melt and quench of 2 cells with the learned potential PET-MAD, 64 runs (164 atoms): 2,072 to 5,028 s each on 4 vCPUs (AMD EPYC, Intel Xeon).", "r²SCAN relaxation in our DFT code, 128 runs (164 atoms): 156 to 1,005 s each on 16 vCPUs (AMD EPYC, Intel Xeon).", "HSE06 single point in our DFT code, 4 runs (164 atoms): 430 to 716 s each on 16 vCPUs (AMD EPYC, Intel Xeon)."]}